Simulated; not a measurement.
{"layers_of": "Me-amd", "formula": "C4H9N2", "series": "Only the coverage changes.", "abbreviations": {"Me-amd": "N,N'-dimethylacetamidinate, C4H9N2"}, "face": "δ-Ni₂Si(100)", "about": "Part of a network of reactions for the thermal atomic layer deposition of Ni2Si on itself. The slab was cut from the crystal at rev-vdW-DF2's lattice (a = 5.016, b = 3.715, c = 7.040 Å), and is 6.9 Å thick, with its lowest 44% of atoms held and Ni outermost. In rev-vdW-DF2 it had the lowest surface energy, by only 1 to 3%, of 57 endings of 9 low-index faces that aren't polar, each in its smallest cell, at chemical potentials midway between those of the film's equilibria with its two neighbouring solids. In rev-vdW-DF2's tests of this slab with Cl, CO and an adatom, a finer k-mesh than the energies' moved an energy of adsorption by up to 0.007 eV (0.5%), a wider cell (where the site was the same) by 0.009 eV (0.7%), and more held layers by 0.07 eV (5.0%), where the percentages are of those energies' mean size. The film is taken to be this form of the crystal, though it may grow in another, or be amorphous.", "method": "Plane-wave PAW DFT in our DFT code. rev-vdW-DF2 made the structures and vibrations, from starts that learned potentials proposed, and r²SCAN+rVV10, optB88-vdW and RPBE are single points on those structures. optB88-vdW is close kin to rev-vdW-DF2, so their agreement shows little. RPBE has no dispersion, so it binds large fragments too weakly, to the slab and to each other. A star marks what is adsorbed. Energies are electronic, with no zero-point energy unless they say so. PET-MAD ran with D3 dispersion. The slab is Ni48Si24, with its lowest 32 atoms held, in a cell of 1.05 nm² by 25 Å, with a dipole correction. Its k-mesh is 2×2 shifted for structures and 3×3 for energies, which are extrapolated from a Gaussian smearing of 0.2 eV. Each energy had a search for lower electronic states. rev-vdW-DF2's also tested for a magnet, and the other methods have spin only where it found one. Each layer is the lowest that was found with every copy whole and touching the slab, and with no atom of the slab over about 1.8 Å from its site. It has to repeat with the cell, so an order that doesn't fit is missed. Copies may not come within bonding distance, of about 1.25 single bonds, except by metal, Si or B atoms, or as bare P. Nothing here tests a layer against breaking up, or against a compound of the film. The cell holds only a few copies, and some counts can't pack evenly in it. So where the binding jumps, and by how much, depends on the cell as well as on the ligand. ", "known_errors": ["Against 9 binding energies of H, O and small molecules on Ru, Rh and Ir, derived from measurements, the mean absolute error was 0.33 eV (29% of the mean size) in rev-vdW-DF2, 0.49 (43%) in r²SCAN+rVV10, 0.33 (29%) in optB88-vdW and 0.29 (25%) in RPBE. In rev-vdW-DF2, all of them were too strong. RPBE's error is mostly that of NH₃ and two alkanes, which it binds too weakly or not at all. In rev-vdW-DF2, 7 differences between them of over 0.2 eV (0.61 on average) were 25% off, and 100% had the right sign. So rev-vdW-DF2 missed our pass mark (0.2 eV and 25%, with differences under 50% off and 85% right in sign). Trends between faces are barely tested. No measured case had a halogen, a precursor or a large ligand, or was on Mo or a compound.", "Against the 7 densest layers seen in vacuum on Ru and Rh, the mean absolute error was 0.10 of a layer (17% of the mean size) in rev-vdW-DF2, 0.14 (23%) in r²SCAN+rVV10, 0.10 (17%) in optB88-vdW and 0.08 (14%) in RPBE. Ours end where one more molecule binds by under 30 kT, partly at assumed temperatures, and Cl's and Br's were 56% and 31% too dense in rev-vdW-DF2, though slow sticking may limit the measured ones. Against 2 measured falls of binding with coverage on Ru, the mean absolute error was 0.18 eV (41% of the mean size) in rev-vdW-DF2, 0.15 (34%) in r²SCAN+rVV10, 0.18 (40%) in optB88-vdW and 0.07 (16%) in RPBE. So rev-vdW-DF2 met our pass mark (20% in the layers, and 0.2 eV and 50% in the falls). No measured case was of a large ligand, or on Mo or a compound.", "For 42 random fragments and faces, a search twice as long from another seed differed by 0.010 eV a copy on average over 216 counts (4% of their mean change with coverage), and 0.24 at worst, where no atom of the slab had moved by over 0.8 Å. Where one had, it was 0.037 eV a copy on average over 69 counts (11% of their mean change with coverage), and 0.23 at worst.", "In 54 random cases with no spin in the narrower cells, VASP's r²SCAN+rVV10 gave the changes in a copy's mean energy with coverage within 0.011 eV of this program's on average (2.4% of their mean size), and 0.05 eV at worst."], "search": "At each count the learned potential PET-MAD began 48 to 96 relaxations, of ordered and random arrangements and of changes to the lowest. Another learned potential also ranked the lowest, with short anneals. DFT relaxed up to 5 of each count, and a lower one may exist.", "reaction": "4 CH4(g) + 2 NH3(g) → Me-amd* + 6.5 H2(g)", "how_to_read": "A further copy's energy is the mean for those added since the row before. Structures have z from the clean slab's highest atom, and leave out H. Distances between copies leave out H.", "clean_face_in_rev-vdW-DF2": {"sides_Å": [[10.24, 0.0], [-0.55, 10.22]], "repeats_of_its_smallest_cell": 4, "work_function_eV": 4.95, "highest_atoms_Å": "Ni 7.19 0.84 -2.36; Ni 4.50 3.40 -2.36; Ni 9.34 8.51 -2.36; Ni 1.80 5.95 -2.36; Ni 5.19 6.83 -1.86; Ni 2.49 9.38 -1.86; Ni 7.89 4.27 -1.86; Ni 0.35 1.72 -1.85; Ni 6.86 8.59 -1.33; Ni 4.71 0.92 -1.33; Ni 9.55 6.03 -1.33; Ni 2.01 3.48 -1.33; Si 8.38 10.20 -0.63; Si 6.24 2.53 -0.63; Si 0.85 7.64 -0.63; Si 3.54 5.09 -0.63; Si 4.67 8.98 -0.65; Si 2.52 1.31 -0.65; Si 7.36 6.42 -0.64; Si -0.17 3.87 -0.65; Ni 3.08 7.30 -0.69; Ni 0.39 9.86 -0.69; Ni 5.78 4.75 -0.69; Ni 8.47 2.20 -0.69; Ni 6.74 0.36 0.00; Ni 4.04 2.91 0.00; Ni 8.88 8.02 0.00; Ni 1.34 5.47 0.00"}, "layers": [{"copies": 1, "per_nm²": 1.0, "each_further_copy_eV": {"rev-vdW-DF2": 2.91, "r²SCAN+rVV10": 3.3, "optB88-vdW": 2.79, "RPBE": 4.87, "range": "2.08 eV, 60% of their mean size (0.51 eV without RPBE)", "signs": "agree"}, "in_rev-vdW-DF2": {"copies_by_their_bonds": {"N to 1 Ni; N to 1 Si": 1}, "bonds_to_the_slab_Å": {"N–Ni": "1.89", "N–Si": "1.85"}, "mean_bader_charge_e": -0.64, "work_function_eV": 3.75, "largest_move_of_a_slab_atom_Å": 0.32, "structure_Å": "C 6.22 5.36 2.10; N 7.14 6.34 1.51; C 7.76 7.21 2.35; C 7.38 7.21 3.81; N 8.66 8.03 1.88; C 9.37 8.96 2.76"}}, {"copies": 2, "per_nm²": 1.9, "each_further_copy_eV": {"rev-vdW-DF2": 2.86, "r²SCAN+rVV10": 3.28, "optB88-vdW": 2.69, "RPBE": 5.07, "range": "2.38 eV, 68% of their mean size (0.59 eV without RPBE)", "signs": "agree"}, "mean_of_all_copies_eV": {"rev-vdW-DF2": 2.89, "r²SCAN+rVV10": 3.29, "optB88-vdW": 2.74, "RPBE": 4.97}, "in_rev-vdW-DF2": {"copies_by_their_bonds": {"N to 1 Ni; N to 1 Si": 2}, "bonds_to_the_slab_Å": {"N–Ni": "1.89", "N–Si": "1.87"}, "to_the_nearest_other_copy_Å": "3.72", "mean_bader_charge_e": -0.68, "work_function_eV": 3.09, "largest_move_of_a_slab_atom_Å": 0.32, "structure_Å": "C 6.24 5.38 2.11; N 7.19 6.32 1.52; C 7.80 7.20 2.36; C 7.39 7.23 3.81; N 8.71 8.02 1.87; C 9.37 9.00 2.73; C -1.14 2.69 2.12; N -0.34 3.75 1.53; C 0.32 4.59 2.36; C 0.08 4.48 3.85; N 1.17 5.47 1.87; C 1.93 6.35 2.76"}}, {"copies": 3, "per_nm²": 2.9, "each_further_copy_eV": {"rev-vdW-DF2": 2.86, "r²SCAN+rVV10": 3.21, "optB88-vdW": 2.67, "RPBE": 5.29, "range": "2.62 eV, 75% of their mean size (0.54 eV without RPBE)", "signs": "agree"}, "mean_of_all_copies_eV": {"rev-vdW-DF2": 2.88, "r²SCAN+rVV10": 3.26, "optB88-vdW": 2.72, "RPBE": 5.08}, "in_rev-vdW-DF2": {"copies_by_their_bonds": {"N to 1 Ni; N to 1 Si": 2, "N to 1 Ni (×2)": 1}, "bonds_to_the_slab_Å": {"N–Ni": "1.89 to 1.92", "N–Si": "1.88"}, "to_the_nearest_other_copy_Å": "3.36", "mean_bader_charge_e": -0.62, "work_function_eV": 2.85, "largest_move_of_a_slab_atom_Å": 0.35, "structure_Å": "C 3.61 7.87 2.10; N 4.57 8.80 1.53; C 5.29 9.59 2.37; C 4.99 9.52 3.85; N 6.18 10.42 1.87; C 6.99 11.27 2.73; C 4.14 2.25 2.67; N 3.44 3.26 1.88; C 2.53 4.02 2.51; C 2.39 3.88 4.01; N 1.72 4.88 1.88; C 0.67 5.53 2.67; C 6.31 5.31 2.10; N 7.19 6.32 1.53; C 7.94 7.08 2.37; C 7.89 6.78 3.85; N 8.73 8.01 1.87; C 9.54 8.87 2.73"}}, {"copies": 4, "per_nm²": 3.8, "each_further_copy_eV": {"rev-vdW-DF2": 3.66, "r²SCAN+rVV10": 4.02, "optB88-vdW": 3.42, "RPBE": 7.18, "range": "3.76 eV, 82% of their mean size (0.60 eV without RPBE)", "signs": "agree"}, "mean_of_all_copies_eV": {"rev-vdW-DF2": 3.08, "r²SCAN+rVV10": 3.45, "optB88-vdW": 2.89, "RPBE": 5.6}, "in_rev-vdW-DF2": {"copies_by_their_bonds": {"N to 1 Ni; N to 1 Si": 4}, "bonds_to_the_slab_Å": {"N–Ni": "1.91", "N–Si": "1.88 to 1.89"}, "to_the_nearest_other_copy_Å": "3.32 to 3.33", "mean_bader_charge_e": -0.72, "work_function_eV": 2.44, "largest_move_of_a_slab_atom_Å": 0.3, "structure_Å": "C 4.48 7.29 1.91; N 4.83 8.62 1.45; C 5.26 9.55 2.33; C 5.01 9.35 3.81; N 5.87 10.62 1.86; C 6.13 11.74 2.75; C -0.39 2.23 2.01; N -0.01 3.53 1.49; C 0.45 4.46 2.35; C 0.26 4.24 3.84; N 1.04 5.54 1.88; C 1.28 6.67 2.77; C 2.31 -0.35 1.95; N 2.67 0.97 1.47; C 3.13 1.90 2.34; C 2.91 1.69 3.82; N 3.73 2.97 1.87; C 3.99 4.09 2.76; C 7.16 4.78 2.01; N 7.54 6.08 1.48; C 7.98 7.02 2.35; C 7.76 6.82 3.83; N 8.59 8.08 1.87; C 8.84 9.21 2.75"}}, {"copies": 5, "per_nm²": 4.8, "mean_of_all_copies_eV": {"rev-vdW-DF2": 4.3, "r²SCAN+rVV10": 4.73, "optB88-vdW": 4.09, "RPBE": 6.89}, "in_rev-vdW-DF2": {"copies_by_their_bonds": {"N to 1 Ni": 1, "N to 1 Ni; N to 1 Si": 1, "N to 1 Si": 1, "N to 1 Ni (×2)": 1, "N to 1 Ni; N to 1 Ni and 1 Si": 1}, "bonds_to_the_slab_Å": {"N–Ni": "1.89 to 2.15", "N–Si": "1.85 to 1.89"}, "to_the_nearest_other_copy_Å": "2.79 to 2.89", "mean_bader_charge_e": -0.62, "work_function_eV": 3.4, "largest_move_of_a_slab_atom_Å": 0.81, "structure_Å": "C 5.99 1.79 2.63; N 6.29 0.38 2.73; C 6.25 -0.11 3.99; C 6.13 0.87 5.17; N 6.32 -1.40 4.28; C 6.21 -1.81 5.66; C 1.54 0.27 1.98; N 2.38 1.28 1.39; C 2.93 2.19 2.23; C 2.72 1.98 3.71; N 3.64 3.16 1.71; C 4.32 4.17 2.47; C 6.16 7.02 1.82; N 7.11 5.93 1.58; C 7.44 5.20 2.70; C 6.66 5.47 3.98; N 8.43 4.36 2.72; C 8.78 3.81 4.02; C 1.19 4.77 2.88; N 1.70 5.74 1.93; C 2.38 6.78 2.42; C 2.65 6.91 3.91; N 2.88 7.69 1.60; C 3.54 8.84 2.17; C 9.99 -2.82 2.82; N 9.53 -1.84 1.85; C 9.17 -0.67 2.29; C 9.24 -0.38 3.77; N 8.78 0.28 1.36; C 8.89 1.68 1.73"}}], "denser_layers": "The search stopped once further copies bound over 3.5 eV more weakly than a lone one on PET-MAD. Beyond 4 in the cell further copies bind over 3.5 eV more weakly than a lone one in rev-vdW-DF2, so those rows are forced packings. A real layer may saturate well before that, or take up more by rebuilding the face further.", "whether_the_methods_agree_on_further_copies": {"margin_eV": 0.05, "on_each_member's_sign": {"agree": 4, "disagree": 0}, "on_each_pair's_order": {"agree": 3, "disagree": 3}}, "doubts": ["Some of these results are doubtful; see the notes after them."], "notes_on_the_results": {"doubts": ["With 5 in the cell, atoms of the slab move by up to 0.8 Å, which the listed structures don't show. So those energies include a lifting of atoms or a rebuilding of the face, which wasn't searched for itself. They can lie several eV a cell above the lowest, so no further copy's energy is listed between such a row and the next."]}, "run_times": ["a search for a fragment's layers with the learned potential PET-MAD (162 atoms): 2,299 s on 16 vCPUs (Intel Xeon).", "anneals by molecular dynamics, and relaxations with a learned potential, and not DFT, 5 runs (87 to 147 atoms): 107 to 138 s each on one shared H100.", "relaxations with a learned potential, and not DFT, 5 runs (87 to 147 atoms): 2 to 4 s each on one shared H100.", "rev-vdW-DF2 relaxation of a slab in our DFT code, 20 runs (72 to 147 atoms): 23 to 862 s each on 16 vCPUs (AMD EPYC, Intel Xeon).", "rev-vdW-DF2 single point on a slab in our DFT code, with a search for lower electronic states, 7 runs (72 to 147 atoms): 17 to 708 s each on 16 vCPUs (AMD EPYC, Intel Xeon).", "r²SCAN+rVV10 single point on a slab in our DFT code, with a search for lower electronic states, 6 runs (72 to 147 atoms): 100 to 273 s each on 16 vCPUs (AMD EPYC).", "optB88-vdW single point on a slab in our DFT code, with a search for lower electronic states, 6 runs (72 to 147 atoms): 37 to 153 s each on 16 vCPUs (AMD EPYC, Intel Xeon).", "RPBE single point on a slab in our DFT code, with a search for lower electronic states, 6 runs (72 to 147 atoms): 30 to 93 s each on 16 vCPUs (AMD EPYC, Intel Xeon)."]}